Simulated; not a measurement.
{"formula": "PbO", "space_group": "Pbcm", "property": "lattice thermal conductivity", "of": {"temperature_K": 300}, "method": {"name": "the phonons' Boltzmann equation with three-phonon, four-phonon and isotope scattering, and wave-like tunnelling between branches, on forces from r²SCAN+rVV10", "program": "The DFT code, phono3py 4.13 and FourPhonon 1.3, with our own scripts for the force constants", "known_error": "In our test of r²SCAN+rVV10 near 300 K on 14 crystals of layers or chains, and none of molecules, it was typically a factor of 1.4 from the measured value, and mostly too high."}, "notes": ["The conductivity is a mean over directions, for the perfect lattice as it is at 0 K, whether or not that survives to this temperature.", "The force constants were fitted to the forces in 140 randomly displaced supercells, with Born charges found by perturbation theory with r²SCAN.", "Across weak bonds the value is the least sure: in three layered crystals, other random supercells moved it by 11 to 24%, and the ratio of the best direction to the worst by up to 37%.", "The strongest bonds set the cubic forces' share, which says little of a loosely held atom.", "The carriers' medians are weighted by the heat that each mode carries, and that of the free path needn't be the product of the other two. These medians follow whichever modes still carry the heat, so more scattering can raise them.", "The carriers' speed along a direction is only its part that way, and the figures that name no direction are of the mean.", "Branches are counted from the lowest at each wavevector.", "The phonons' mesh has 1,287 wavevectors, and a listed mode's share of the heat is that of all its equivalent wavevectors together. The modes nearest Γ also stand for the longer waves that the mesh misses, so their shares, and those of the lowest frequencies, depend on the mesh.", "Tunnelling between branches is in the conductivity, and is left out of the shares of the heat and of the medians. Tunnelling isn't calculated again for any figure in grains, with one isotope or without four-phonon scattering.", "The grains' walls are taken to scatter every phonon.", "Wavevectors q are in the reciprocal axes of the conventional cell.", "The vibrations are calculated without spin–orbit coupling, which can shift them with such heavy atoms.", "The remaining notes are on the crystal's structure and ground state.", "The gap in r²SCAN+rVV10 is typically 20 to 30% too narrow, by our tests.", "With spin–orbit coupling a gap in r²SCAN+rVV10 is usually too narrow, so it needn't be nearer the real one than the gap without."], "caution": "Some of these results are doubtful; see the notes after them.", "structure": {"cell": {"a": 5.93, "b": 5.509, "c": 4.706}, "sites": [["Pb", "4d", 0.2298, 0.0109, 0.25], ["O", "4d", 0.1329, 0.407, 0.25]], "relaxed_in": "r²SCAN+rVV10", "starting_structure": "a measured one from the Crystallography Open Database"}, "values": {"conductivity_W_per_m_K": 3.9, "conductivity_by_axis_W_per_m_K": {"a": 1.4, "b": 3.4, "c": 6.9}, "isotopically_pure_conductivity_W_per_m_K": 3.9, "conductivity_in_100_nm_grains_W_per_m_K": 2.9, "lattice_thermal_diffusivity_mm2_per_s": 2.1, "isochoric_heat_capacity_MJ_per_m3_K": 1.91, "heat_carriers": {"median_free_path_nm": 19, "median_speed_km_per_s": 1.6, "median_lifetime_ps": 12, "percent_of_heat_capacity_that_carries_half_the_heat": 3.0}, "heat_carriers_along_the_best_direction": {"median_speed_km_per_s": 1.6, "median_lifetime_ps": 7.7, "percent_of_heat_capacity_that_carries_half_the_heat": 3.3}, "heat_carriers_along_the_worst_direction": {"median_speed_km_per_s": 1.0, "median_lifetime_ps": 63, "percent_of_heat_capacity_that_carries_half_the_heat": 0.12}, "frequency_below_which_heat_is_carried_cm-1": {"50%": 34, "90%": 258}, "percent_of_heat_by_frequency_cm-1": {"0 to 50": 62, "50 to 100": 16, "100 to 150": 6, "150 to 200": 3, "200 to 250": 3, "250 to 300": 3, "300 to 350": 3, "over 350": 4}, "percent_of_heat_by_branch": {"1": 26, "2": 21, "3": 18, "4": 2, "5": 3, "6": 2, "7 to 24": 27}, "modes_that_carry_the_most_heat": [{"branch": 1, "at": "q = (1/9, 0, 1/13)", "equivalent_wavevectors": 4, "frequency_cm-1": 13, "speed_km_per_s": 1.9, "lifetime_ps": 170, "percent_of_heat": 2.3}, {"branch": 3, "at": "q = (1/9, 1/11, 0)", "equivalent_wavevectors": 4, "frequency_cm-1": 14, "speed_km_per_s": 1.6, "lifetime_ps": 160, "percent_of_heat": 1.7}, {"branch": 3, "at": "q = (0, 1/11, 0)", "equivalent_wavevectors": 2, "frequency_cm-1": 12, "speed_km_per_s": 2.2, "lifetime_ps": 150, "percent_of_heat": 1.4}, {"branch": 2, "at": "q = (0, 0, 1/13)", "equivalent_wavevectors": 2, "frequency_cm-1": 11, "speed_km_per_s": 2.1, "lifetime_ps": 170, "percent_of_heat": 1.4}, {"branch": 2, "at": "q = (1/9, 1/11, 1/13)", "equivalent_wavevectors": 8, "frequency_cm-1": 14, "speed_km_per_s": 1.5, "lifetime_ps": 86, "percent_of_heat": 1.3}, {"branch": 1, "at": "q = (1/9, 0, 0)", "equivalent_wavevectors": 2, "frequency_cm-1": 5, "speed_km_per_s": 0.76, "lifetime_ps": 910, "percent_of_heat": 1.3}, {"branch": 3, "at": "q = (1/9, 0, 0)", "equivalent_wavevectors": 2, "frequency_cm-1": 12, "speed_km_per_s": 1.9, "lifetime_ps": 130, "percent_of_heat": 1.1}, {"branch": 2, "at": "q = (1/9, 1/11, 0)", "equivalent_wavevectors": 4, "frequency_cm-1": 13, "speed_km_per_s": 1.8, "lifetime_ps": 87, "percent_of_heat": 1.0}], "heat_capacity_weighted_anharmonic_linewidth_percent_of_frequency": 3.9, "cubic_forces_at_classical_thermal_displacements_percent_of_harmonic": 18, "four_phonon_percent_of_heat_carrying_phonons_scattering": 10, "tunnelling_percent_of_conductivity": 7}, "measured": ["Measured on PbO (phase not stated): thermal conductivity 2.77 W/(m K) (ceramic, 311 K, not fully dense, bulk density 7.98 g/cm3, high vacuum apparatus).", "Measured on PbO (phase not stated): thermal conductivity 2.77 W/(m K) (ceramic, 311 K, bulk density 7.98 g/cm3, not fully dense).", "Measured on PbO (phase not stated): thermal conductivity 2.77 W/(m K) (ceramic, 310.9 K, bulk density 7.98 g/cm3).", "Measured on PbO (phase not stated): thermal conductivity 2.9 W/(m K) (polycrystal, 311 K)."], "ground_state": {"method": "r²SCAN+rVV10", "program": "dft", "energy_above_hull_meV_per_atom": 0, "magnetic_order": "none"}, "notes_on_the_results": {"notes": ["The conductivity would be 12% higher without four-phonon scattering, and 2% lower in the relaxation-time approximation.", "Our own correction for the longest sound waves, which phono3py's mesh samples poorly, gives 7% of the conductivity.", "In its harmonic spectrum, by frozen waves, a mode at Γ or on the zone's boundary is too soft, beside the calculation's noise, to be sure of its frequency or that it's real."]}, "run_times": {"this_property": ["Drawing of randomly displaced supercells: 1 s on 4 vCPUs (AMD EPYC).", "r²SCAN+rVV10 single point, 48 runs: from 5 s (40 atoms, 6 k-points) to 13 s (40 atoms, 12 k-points) on 16 vCPUs (AMD EPYC), summing to 6.2 min.", "r²SCAN+rVV10 single point, 96 runs: from 6 s (24 atoms, 6 k-points) to 21 s (32 atoms, 2×2×2 k-mesh) on 4 vCPUs (AMD EPYC), summing to 22 min.", "r²SCAN DFPT permittivity and Born charges with their ground state (8 atoms, 96 k-points, further k-points of its own for the field's response): 9 s on 16 vCPUs (AMD EPYC).", "phono3py and FourPhonon, phonon Boltzmann transport with three-phonon scattering and randomly sampled four-phonon processes, after a fit of force constants to given forces (8 atoms, 1,287 three-phonon q-points): 3.0 min on 16 vCPUs (AMD EPYC).", "Together these used 4.0 vCPU-hours."]}}